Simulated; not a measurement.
{"formula": "V3Rh", "space_group": "Pm-3n", "property": "electric field gradients and quadrupole couplings", "method": {"name": "r²SCAN", "program": "dft", "known_error": "In our tests on 74 crystals, 83 quadrupole couplings of various elements lay typically 10% from the measured ones, and within 25% four times in five, though small ones can be far off."}, "notes": ["The gradients are for atoms at rest. Vzz is the tensor's principal value of largest size. A coupling is the size of eQVzz/h, for the isotope's tabulated quadrupole moment Q (Stone, IAEA, INDC(NDS)-0833, 2021)."], "values": {"sites": {"V": {"Vzz_1e21_V_per_m2": 1.5, "asymmetry": 0.0, "Vzz_axis": "along ⟨100⟩ (towards a neighbouring V)", "isotope": "51V", "quadrupole_coupling_size_MHz": 1.89, "highest_NQR_line_MHz": 0.405}, "Rh": {"Vzz_1e21_V_per_m2": 0.0}}}, "structure": {"cell": {"a": 4.747}, "sites": [["V", "6c", 0.25, 0, 0.5], ["Rh", "2a", 0, 0, 0]], "relaxed_in": "r²SCAN", "starting_structure": "a measured one from the Crystallography Open Database"}, "ground_state": {"method": "r²SCAN", "program": "dft", "energy_above_hull_meV_per_atom": 0, "magnetic_order": "none"}, "notes_on_the_results": {"notes": ["By Löwdin's projections, V's d orbitals hold 3.96 electrons, and dxy + dx²−y² − (dxz + dyz)/2 − dz² is −0.40, with z along the axis of Vzz. These counts move charge from anions to cations, so they compare only between sites with like neighbours, and to about 0.03 electron. A positive imbalance makes Vzz more positive, but uneven p orbitals, which aren't counted, often outweigh it."]}, "run_times": {"this_property": ["r²SCAN single point with electric field gradients, 2 runs (8 atoms): 8 s (2,048 k-points) and 12 s (3,456 k-points) on 4 vCPUs (AMD EPYC).", "r²SCAN single point (8 atoms, 864 k-points): 6 s on 4 vCPUs (AMD EPYC).", "Together these used 1.7 vCPU-minutes."]}}